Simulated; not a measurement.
{"formula": "Mg(BF4)3", "space_group": "P6_3/m", "property": "orbital make-up of the electronic states", "method": {"name": "r²SCAN+rVV10, with Löwdin's projections of the states", "program": "our DFT code", "known_error": "In our tests on 61 crystals, our DFT code and VASP agreed within 0.05 eV on a centre and 1 point on a share nine times in ten, but another choice of orbitals often changes a share by 10 to 60% of itself, and typically moves a centre by 0.1 eV, or by 0.3 for an early metal's d and 0.7 for a metal's p."}, "notes": ["Our DFT code projects the states on free atoms' orbitals, made orthogonal by Löwdin's method, and our own script averages over energy, so counts and shares are approximate.", "A shell's centre is the mean energy of the middle 80% of its filled states, over all its element's atoms, and its marks are the means around their 10% and 90% points. Its count includes its share of the bonds, so a formally empty shell has one too.", "What a shell has below the lowest energy that is counted, as in the 2s bands of N, O and F, is left out, so its count can be short.", "Energies are from the Fermi level, and states are counted down to −12 eV. A shell may have gaps between its marks, so its centre is a mean and needn't be a level. Weight in a distant band can pull a mark far out, and the centre too.", "Densities of states are of both spins, and are converged to about 5%, except beside narrow peaks and in dips. Those at the Fermi level are averaged over about 0.1 eV, so beside a steep edge they take in its tail.", "Most metals' empty p shells aren't projected on, so their neighbours' counts and shares take in part of that weight.", "The remaining notes are on the crystal's structure and ground state.", "r²SCAN+rVV10 can give a metal moments that are too large, or that the real one lacks, and can choose the wrong order."], "caution": "The crystal's structure or ground state is in some doubt; see the notes after the results.", "structure": {"cell": {"a": 9.243, "c": 4.912}, "sites": [["Mg", "2c", "1/3", "2/3", 0.25], ["B", "6h", 0.4053, 0.1205, 0.25], ["F", "6h", 0.0492, 0.3406, 0.25], ["F", "6h", 0.3281, 0.2154, 0.25], ["F", "12i", 0.1594, 0.6506, 0.5171]], "relaxed_in": "r²SCAN+rVV10", "starting_structure": "a calculated one from the Alexandria database"}, "values": {"filled_shells": {"B 2p": {"electrons_per_atom": 0.8, "centre_eV": -4.67, "lower_mark_eV": -5.4, "upper_mark_eV": -3.2}, "F 2p": {"electrons_per_atom": 5.5, "centre_eV": -2.41, "lower_mark_eV": -5.5, "upper_mark_eV": -0.6}}, "states_at_the_fermi_level_per_eV_per_atom": 0.3, "mean_states_per_eV_per_atom_in_ranges_from_the_fermi_level": {"−1.5 to 0 eV": 1.07, "−0.3 to 0 eV": 0.34, "0 to 0.3 eV": 0.21, "0 to 1.5 eV": 0.041}, "shares_at_the_fermi_level_percent": {"F 2p": 99}, "states_at_the_fermi_level_per_eV_per_atom_of_its_element": {"B 2p": 0.007, "F 2p": 0.4}}, "ground_state": {"method": "r²SCAN+rVV10", "program": "our DFT code", "energy_above_hull_meV_per_atom": 69, "magnetic_order": "ferromagnetic", "kind_of_order_is_decided_in_this_method": false}, "notes_on_the_results": {"notes": ["Within 1.5 eV of the Fermi level the density of states, per eV and atom and averaged over about 0.1 eV, is highest (1.86) at −0.60 eV. It stays above half of that from −0.97 to −0.43 eV. Within 1.5 eV of the Fermi level it is lowest (0.000) at the upper end of that range.", "The remaining notes are on the crystal's structure and ground state.", "The crystal's relaxation moved far from the starting structure.", "The magnetic order is undecided, since the lowest states are too close to rank with confidence.", "The ground state's Fermi level lies about 0.3 eV below a gap of about 9.2 eV, with 2 holes between them for every 32 atoms. The crystal's carriers and moments are those of holes in its anions' p bands. A functional without exact exchange spreads such holes too far, and so can a hybrid on the same symmetric structure. A real crystal would probably trap them, on single anions or in bonds between two, and not be a magnetic metal."]}, "run_times": {"this_property": ["Our DFT code, r²SCAN+rVV10 single point with density of states (32 atoms, 175 k-points, 896-point k-mesh for the density of states, spin-polarised): 92 s on 16 vCPUs (AMD EPYC)."]}}